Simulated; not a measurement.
{"formula": "CuPF6", "space_group": "Fm-3m", "property": "large polarons", "method": {"name": "r²SCAN, by Fröhlich's model and Feynman's solution of it, from the band masses, the Born charges and the vibrations at Γ", "program": "dft", "known_error": "In our tests on six simple semiconductors and halides, the electrons' coupling lay within 20% of the value that follows from measurements in five (listed by Devreese, arXiv:cond-mat/0004497) and was half of it in CuCl (whose measured phonon we took from memory), and holes, edges of d or f bands and compounds of Pb, Bi or Po weren't tested."}, "notes": ["Masses are in electron masses, at the polar phonons' energy from each band edge, and α is the Fröhlich coupling. The model leaves out short-range forces, which can trap a carrier whatever its α.", "The remaining notes are on the crystal's structure and ground state.", "r²SCAN puts Cu's and Ag's filled d levels too high, so such a compound's gap is typically 1 to 2 eV too narrow, and can close."], "caution": "Some of these results are doubtful; see the notes after them.", "structure": {"cell": {"a": 7.663}, "sites": [["Cu", "4a", 0, 0, 0], ["P", "4b", 0.5, 0.5, 0.5], ["F", "24e", 0.2886, 0, 0]], "relaxed_in": "r²SCAN", "starting_structure": "a calculated one from the Alexandria database"}, "values": {"electron_frohlich_coupling": null, "electron_polaron_binding_meV": null, "electron_polaron_mass_m_e": null, "hole_frohlich_coupling": null, "hole_polaron_binding_meV": null, "hole_polaron_mass_m_e": null, "mean_longitudinal_polar_phonon_meV": null}, "ground_state": {"method": "r²SCAN", "program": "dft", "energy_above_hull_meV_per_atom": 106, "magnetic_order": "none"}, "notes_on_the_results": {"notes": ["A vibration at Γ is imaginary, at 61i cm⁻¹, so the crystal would distort. That vibration's kinetic energy is 100% F.", "ε∞ is 2.05. What follows is for the undistorted crystal, and leaves out any vibration that stays imaginary with the long wave's own field. By the others, 1/ε∞ − 1/ε₀, as a mean over directions, is 0.294. The longitudinal polar modes that screen most lie between 19 and 109 meV. One mean stands for them only roughly. Of all this, only ε∞ counts as a value.", "Electrons, at Γ: the conductivity mass is 0.57, and α uses ⟨√m⟩² = 0.57. Summed over the polar modes, α is 4.54, and with a mean phonon of 39 meV the length √(ħ/2mω) is 13.1 Å. The polaron is bound by 189 meV, and its mass is 1.8. None of these numbers for the electrons counts as a value, since the crystal would distort.", "Holes, at X: the conductivity mass is 9.1, and α uses ⟨√m⟩² = 11. Summed over the polar modes, α is 19.90, and with a mean phonon of 39 meV the length √(ħ/2mω) is 3.0 Å. The polaron is bound by 1750 meV, and its mass is 83000. With the band's anisotropy, the coupling is taken to add to the polaron's mass as α = 26.51 would in a round band. By direction and band, the masses run from about 5.7 to 63 or more, so one mass stands for them only roughly. The polaron's binding and mass are unsure, since so strongly coupled a carrier may well trap itself and hop, which a large polaron's model doesn't describe. None of these numbers for the holes counts as a value, since the crystal would distort.", "With so narrow a calculated gap, ε∞ and a light band's mass can be far off, and the polarons' values with them."]}, "run_times": {"this_property": ["r²SCAN DFPT Γ-point phonons, permittivity and Born charges with their ground state (8 atoms, 6×6×6 k-mesh, further k-points of its own for the field's response): 24 s on 16 vCPUs (Intel Xeon).", "r²SCAN single point with band energies, 2 runs (8 atoms, 5×5×5 k-mesh): 3 s (bands at 49 k-points) and 3 s (bands at 56 k-points) on 4 vCPUs (AMD EPYC).", "Together these used 6.8 vCPU-minutes."]}}